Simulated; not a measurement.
{"formula": "Ca3P2", "space_group": "C2/m", "property": "Raman spectrum", "method": {"name": "harmonic modes at Γ, from force constants by displacements in r²SCAN+rVV10, and Born charges and Raman tensors by perturbation theory in r²SCAN, with Placzek's formula for a powder's areas at 532 nm and 300 K, off resonance", "program": "The DFT code, with our own scripts for the modes, their symmetries and their areas", "known_error": "In our tests on 40 insulators, half of 110 measured Raman lines were met within 1.4%, and nine in ten within 7%; the line of largest area was the one that is measured strongest in 8 of 10 crystals (whose spectra we took from memory), and no efficiency was set against a measured one."}, "notes": ["Strongest means of largest area. Widths aren't calculated, and a narrow line may stand taller.", "Only a few kinds of bond are examined in naming a mode's motion, so it may also stretch others.", "The remaining notes are on the crystal's structure and ground state.", "The gap in r²SCAN+rVV10 is typically 20 to 30% too narrow, by our tests."], "caution": "Some of these results are doubtful; see the notes after them.", "structure": {"cell": {"a": 16.991, "b": 4.459, "c": 10.763, "beta": 98.31}, "sites": [["Ca", "2a", 0, 0, 0], ["Ca", "4i", 0.0278, 0, 0.6596], ["Ca", "4i", 0.2945, 0, 0.3728], ["Ca", "4i", 0.3265, 0, 0.0271], ["Ca", "4i", 0.3705, 0, 0.712], ["P", "4i", 0.1395, 0, 0.4831], ["P", "4i", 0.182, 0, 0.1369], ["P", "4i", 0.4666, 0, 0.186]], "relaxed_in": "r²SCAN+rVV10", "starting_structure": "a calculated one from the Open Quantum Materials Database"}, "values": {"lines_allowed_by_symmetry": 21, "strongest_line_cm-1": 253, "strongest_line_percent_of_area": 20, "strongest_line_efficiency_1e-9_per_cm_per_sr": 300, "total_efficiency_1e-9_per_cm_per_sr": 1500, "lines": [{"frequency_cm-1": 86, "symmetry": "Bg", "area_percent_of_strongest": 15, "kinetic_energy_and_motion": "Ca 67%, P 33%"}, {"frequency_cm-1": 94, "symmetry": "Ag", "area_percent_of_strongest": 36, "kinetic_energy_and_motion": "Ca 78%, P 22%"}, {"frequency_cm-1": 113, "symmetry": "Ag", "area_percent_of_strongest": 6, "kinetic_energy_and_motion": "Ca 85%, P 15%"}, {"frequency_cm-1": 122, "symmetry": "Ag", "area_percent_of_strongest": 2, "kinetic_energy_and_motion": "Ca 52%, P 48%"}, {"frequency_cm-1": 129, "symmetry": "Bg", "area_percent_of_strongest": 5, "kinetic_energy_and_motion": "Ca 64%, P 36%"}, {"frequency_cm-1": 139, "symmetry": "Ag", "area_percent_of_strongest": 44, "kinetic_energy_and_motion": "Ca 65%, P 35%"}, {"frequency_cm-1": 140, "symmetry": "Bg", "area_percent_of_strongest": 3, "kinetic_energy_and_motion": "Ca 59%, P 41%"}, {"frequency_cm-1": 165, "symmetry": "Ag", "area_percent_of_strongest": 10, "kinetic_energy_and_motion": "Ca 66%, P 34%"}, {"frequency_cm-1": 169, "symmetry": "Bg", "area_percent_of_strongest": 4, "kinetic_energy_and_motion": "Ca 90%"}, {"frequency_cm-1": 180, "symmetry": "Ag", "area_percent_of_strongest": 93, "kinetic_energy_and_motion": "Ca 79%, P 21%"}, {"frequency_cm-1": 202, "symmetry": "Ag", "area_percent_of_strongest": 3, "kinetic_energy_and_motion": "Ca 75%, P 25%"}, {"frequency_cm-1": 220, "symmetry": "Ag", "area_percent_of_strongest": 5, "kinetic_energy_and_motion": "Ca 61%, P 39%"}, {"frequency_cm-1": 228, "symmetry": "Ag", "area_percent_of_strongest": 8, "kinetic_energy_and_motion": "P 52%, Ca 48%; stretches Ca–P"}, {"frequency_cm-1": 242, "symmetry": "Ag", "area_percent_of_strongest": 69, "kinetic_energy_and_motion": "P 63%, Ca 37%; stretches Ca–P"}, {"frequency_cm-1": 246, "symmetry": "Bg", "area_percent_of_strongest": 1, "kinetic_energy_and_motion": "P 59%, Ca 41%; stretches Ca–P"}, {"frequency_cm-1": 253, "symmetry": "Ag", "area_percent_of_strongest": 100, "kinetic_energy_and_motion": "P 69%, Ca 31%"}, {"frequency_cm-1": 263, "symmetry": "Bg", "area_percent_of_strongest": "<1", "kinetic_energy_and_motion": "P 60%, Ca 40%; stretches Ca–P"}, {"frequency_cm-1": 270, "symmetry": "Ag", "area_percent_of_strongest": 66, "kinetic_energy_and_motion": "P 59%, Ca 41%; stretches Ca–P"}, {"frequency_cm-1": 275, "symmetry": "Bg", "area_percent_of_strongest": 3, "kinetic_energy_and_motion": "P 60%, Ca 40%; stretches Ca–P"}, {"frequency_cm-1": 295, "symmetry": "Ag", "area_percent_of_strongest": 31, "kinetic_energy_and_motion": "P 52%, Ca 48%; stretches Ca–P"}, {"frequency_cm-1": 342, "symmetry": "Ag", "area_percent_of_strongest": 4, "kinetic_energy_and_motion": "P 66%, Ca 34%; stretches Ca–P"}], "optical_modes_by_where_symmetry_allows_them": {"Raman": "14Ag + 7Bg", "infrared": "7Au + 14Bu"}, "mean_electronic_permittivity": 6.33}, "ground_state": {"method": "r²SCAN+rVV10", "program": "dft", "energy_above_hull_meV_per_atom": 0, "magnetic_order": "none"}, "notes_on_the_results": {"notes": ["The line at 180 cm⁻¹ is 93% as strong as the strongest, so a small error could make them change places.", "In the vibration at 253 cm⁻¹, with the largest move of an atom taken as 0.1 Å, the first-order changes of length include −0.07 to +0.10 Å for Ca–P (2.72 to 3.23 Å long, and changing most at 2.83).", "For the three strongest lines, the sites with at least 15% of the kinetic energy are: P3 (30%) and P1 (26%) in the Ag line at 253 cm⁻¹; Ca2 (41%), Ca4 (20%) and Ca3 (16%) in the Ag line at 180 cm⁻¹; P1 (60%) in the Ag line at 242 cm⁻¹. An element's sites are numbered in the structure's order.", "With a least direct gap of only 2.13 eV in r²SCAN+rVV10, the Raman strengths are rough, and in our test a gap of 1.2 eV gave ZnO the wrong strongest line. They grow fast as a gap narrows, so any error in the gap shows in them, and a laser of 2.33 eV that is near the real gap, or above it, gives other strengths, by resonance.", "A separate calculation of its harmonic spectrum, by frozen waves, found no imaginary mode at its own wavevectors."]}, "run_times": {"this_property": ["r²SCAN+rVV10 finite-difference Γ-point phonons with their ground state (15 atoms, 48 k-points): 2.1 min on 16 vCPUs (AMD EPYC).", "r²SCAN DFPT permittivity and Born charges with their ground state (15 atoms, 48 k-points, further k-points of its own for the field's response): 29 s on 16 vCPUs (AMD EPYC).", "r²SCAN DFPT Raman tensors and χ⁽²⁾ with their ground state (15 atoms, 75 k-points, 147-point k-mesh for the density and further k-points of its own for the field's response): 5.3 min on 16 vCPUs (Intel Xeon).", "Together these used 2.1 vCPU-hours."]}}